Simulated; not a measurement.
{"formula": "Na3Bi", "space_group": "P6_3/mmc", "property": "band gap under pressure", "method": {"name": "r²SCAN+rVV10, from cells of slightly less and more volume with the shape and atoms relaxed, at 0 K", "program": "dft", "known_error": "In our tests of r²SCAN on nine mostly stiff crystals without moments, the gap's dE/d ln V was on average 1.0 eV from the measured one and its dE/dP 7 meV per GPa, though a soft crystal's error per GPa can be many times that."}, "notes": ["The remaining notes are on the crystal's structure and ground state.", "Without spin–orbit coupling, the gap in r²SCAN+rVV10 of a compound of Pb, Bi or Po can be far wider than the real one, as it is in PbTe and Bi₂Te₃.", "With spin–orbit coupling a gap in r²SCAN+rVV10 is usually too narrow, so it needn't be nearer the real one than the gap without."], "caution": "Some of these results are doubtful; see the notes after them.", "values": {"gap_slope_with_pressure_meV_per_GPa": 109, "gap_slope_with_log_volume_eV": -2.14, "least_direct_gap_slope_with_log_volume_eV": -2.14, "hydrostatic_bulk_modulus_GPa": 19.5}, "structure": {"cell": {"a": 5.397, "c": 9.601}, "sites": [["Na", "2b", 0, 0, 0.25], ["Na", "4f", "1/3", "2/3", 0.5832], ["Bi", "2c", "1/3", "2/3", 0.25]], "relaxed_in": "r²SCAN+rVV10", "starting_structure": "a measured one from the Crystallography Open Database"}, "ground_state": {"method": "r²SCAN+rVV10", "program": "dft", "energy_above_hull_meV_per_atom": 0, "band_gap_eV": 0.28, "band_gap_with_spin_orbit_eV": 0.0, "magnetic_order": "none"}, "notes_on_the_results": {"notes": ["With 1% less and more volume (steps of 0.01 in ln V), and the shape and atoms relaxed, the pressure changes by +0.20 and −0.19 GPa, which is a bulk modulus of 19.5 GPa. Each 1% of volume changes a by 0.32% and c by 0.37%.", "The r²SCAN+rVV10 gap changes by +21 meV when squeezed and by −21 meV when stretched, so dE/d ln V is −2.14 eV and dE/dP is 109.3 meV per GPa.", "The gap stays direct, so the least direct gap has nearly the same slope.", "Spin–orbit coupling closes the gap in r²SCAN+rVV10, so these values, which leave it out, may be far off."]}, "run_times": {"this_property": ["r²SCAN+rVV10 relaxation in a fixed cell, 5 runs (8 atoms, 196 k-points): from 6 s (1 step) to 7 s (2 steps) on 16 vCPUs (AMD EPYC), summing to 32 s.", "r²SCAN+rVV10 single point with band energies, 2 runs (8 atoms, 144 k-points, bands at 64 k-points): 12 to 15 s each on 4 vCPUs (AMD EPYC).", "Together these used 10 vCPU-minutes."]}}